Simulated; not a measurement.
{"formula": "In2O(PO4)", "space_group": "P-1", "property": "Seebeck coefficient against doping and temperature", "of": {"carriers": "electrons"}, "method": {"name": "Boltzmann equation at a constant relaxation time, on r²SCAN's bands with spin–orbit coupling", "program": "The DFT code and BoltzTraP2 26.3.1"}, "notes": ["BoltzTraP2 interpolated the bands from 495 k-points that symmetry leaves distinct, and misses further points near the edges by about 1 meV.", "Each mass is that of one parabolic band with as many electrons and the same conductivity or Seebeck coefficient.", "The values without an axis are for grains of all orientations side by side. In so low a symmetry the axes are the conductivity's principal ones, which are found anew at each doping and temperature.", "While one sign of carrier conducts, the coefficient depends on how the relaxation time changes with energy, and not on its length. The second set of values has scattering in proportion to the density of states, which in doped crystals missed measurements by more, nearly always falling short, and sometimes had the wrong sign.", "The highest power factor is sought among the dopings of 10¹⁷ to 10²¹ per cm³ that give the coefficient the carriers' own sign, and leave the Fermi level within 0.5 eV of the gap.", "Doping only moves the Fermi level in the static crystal's bands, which is crude at 10²¹ per cm³. Phonon drag and polarons are left out, and whether the crystal can be so doped or so heated isn't calculated.", "The remaining notes are on the crystal's structure and ground state.", "The gap in r²SCAN is typically 20 to 30% too narrow, by our tests."], "caution": "Some of these results are doubtful; see the notes after them.", "structure": {"cell": {"a": 5.259, "b": 6.368, "c": 6.832, "alpha": 107.64, "beta": 109.26, "gamma": 95.76}, "sites": [["In", "2i", 0.0693, 0.2878, 0.0127], ["In", "2i", 0.3332, 0.8689, 0.7297], ["P", "2i", 0.334, 0.3195, 0.6042], ["O", "2i", 0.1014, 0.3064, 0.3896], ["O", "2i", 0.2085, 0.1752, 0.7112], ["O", "2i", 0.2559, 0.9865, 0.0359], ["O", "2i", 0.4216, 0.7674, 0.4375], ["O", "2i", 0.4434, 0.5639, 0.7749]], "relaxed_in": "r²SCAN", "starting_structure": "a measured one from the Crystallography Open Database"}, "values": {"net_doping_per_cm3": [1e+18, 1e+19, 1e+20, 1e+21], "seebeck_coefficient_microvolt_per_K": {"300 K": [-485, -290, -120, -29], "600 K": [-580, -383, -196, -57], "900 K": [-634, -436, -244, -82]}, "seebeck_coefficient_with_scattering_by_density_of_states_microvolt_per_K": {"300 K": [-430, -237, -78, -20], "600 K": [-522, -325, -143, -37], "900 K": [-578, -380, -191, -54]}, "seebeck_coefficient_by_axis_microvolt_per_K": {"best conducting": {"300 K": [-486, -291, -121, -31], "600 K": [-582, -385, -198, -61], "900 K": [-638, -440, -248, -88]}, "second": {"300 K": [-483, -288, -117, -25], "600 K": [-576, -378, -191, -49], "900 K": [-627, -429, -236, -69]}, "third": {"300 K": [-482, -287, -117, -24], "600 K": [-575, -378, -189, -52], "900 K": [-627, -429, -236, -80]}}, "conductivity_over_relaxation_time_1e18_per_ohm_m_s": {"300 K": [0.042, 0.42, 4.0, 31], "600 K": [0.039, 0.39, 3.8, 30], "900 K": [0.036, 0.36, 3.5, 29]}, "conductivity_over_relaxation_time_by_axis_1e18_per_ohm_m_s": {"best conducting": {"300 K": [0.079, 0.78, 7.6, 62], "600 K": [0.074, 0.74, 7.2, 61], "900 K": [0.07, 0.7, 6.8, 60]}, "second": {"300 K": [0.039, 0.39, 3.7, 26], "600 K": [0.036, 0.36, 3.4, 25], "900 K": [0.032, 0.32, 3.1, 24]}, "third": {"300 K": [0.0078, 0.078, 0.73, 4.5], "600 K": [0.0071, 0.07, 0.67, 4.5], "900 K": [0.0064, 0.064, 0.61, 4.5]}}, "fermi_level_above_the_conduction_band_bottom_eV": {"300 K": [-0.08, -0.02, 0.07, 0.32], "600 K": [-0.22, -0.1, 0.04, 0.32], "900 K": [-0.38, -0.2, -0.01, 0.31]}, "conductivity_mass_in_electron_masses": {"300 K": [0.67, 0.67, 0.7, 0.91], "600 K": [0.72, 0.73, 0.75, 0.93], "900 K": [0.78, 0.78, 0.8, 0.96]}, "seebeck_mass_in_electron_masses": {"300 K": [0.93, 0.94, 0.97, 0.96], "600 K": [0.98, 0.98, 1.0, 0.96], "900 K": [0.99, 0.99, 1.0, 0.95]}, "highest_power_factor_over_relaxation_time_1e10_W_per_m_K2_s": {"300 K": 5.7, "600 K": 16, "900 K": 26}, "doping_at_that_power_factor_per_cm3": {"300 K": 8e+19, "600 K": 2e+20, "900 K": 3e+20}, "seebeck_coefficient_at_that_power_factor_microvolt_per_K": {"300 K": -131, "600 K": -139, "900 K": -154}, "gap_of_these_bands_eV": 2.74}, "ground_state": {"method": "r²SCAN", "program": "dft", "energy_above_hull_meV_per_atom": 0, "magnetic_order": "none"}, "notes_on_the_results": {"notes": ["The bands have a gap of 2.74 eV, against a gap of 2.74 eV without spin–orbit coupling.", "Within 0.3 eV of their bottom, the conduction bands have minima at the zone-boundary point k = (0, 0.5, 0) (one valley). Here k is in the reciprocal axes of the conventional cell. Valleys with a barrier of under 15 meV between them count as one."], "on_the_method": {"known_error": "In our only tests with gaps over 1 eV in r²SCAN, on three oxides and TiCoSb, whose gaps reach 2.2 eV, it fell short of all 14 measured coefficients, typically by a third."}}, "run_times": {"this_property": ["r²SCAN+SOC single point with band energies, 3 runs (16 atoms, 48 k-points): from 29 s (bands at 106 k-points) to 72 s (bands at 304 k-points) on 16 vCPUs (AMD EPYC), summing to 2.4 min.", "BoltzTraP2, band interpolation and Boltzmann transport (16 atoms, 3 bands, 495 irreducible k-points): 7 s on 4 vCPUs (AMD EPYC).", "BoltzTraP2, band interpolation and search for valleys (16 atoms, 3 bands, 495 irreducible k-points): 4 s on 4 vCPUs (AMD EPYC).", "Together these used 38 vCPU-minutes."]}}